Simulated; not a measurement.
{"formula": "Ga2Hf5N3", "space_group": "R-3m", "property": "orbital make-up of the electronic states", "method": {"name": "r²SCAN, with Löwdin's projections of the states", "program": "our DFT code", "known_error": "In our tests on 61 crystals, our DFT code and VASP agreed within 0.05 eV on a centre and 1 point on a share nine times in ten, but another choice of orbitals often changes a share by 10 to 60% of itself, and typically moves a centre by 0.1 eV, or by 0.3 for an early metal's d and 0.7 for a metal's p."}, "notes": ["Our DFT code projects the states on free atoms' orbitals, made orthogonal by Löwdin's method, and our own script averages over energy, so counts and shares are approximate.", "A shell's centre is the mean energy of the middle 80% of its filled states, over all its element's atoms, and its marks are the means around their 10% and 90% points. Its count includes its share of the bonds, so a formally empty shell has one too.", "What a shell has below the lowest energy that is counted, as in the 2s bands of N, O and F, is left out, so its count can be short.", "Energies are from the Fermi level, and states are counted down to −12 eV, or −17 for Ga 4s. A shell may have gaps between its marks, so its centre is a mean and needn't be a level. Weight in a distant band can pull a mark far out, and the centre too.", "Densities of states are of both spins, and are converged to about 5%, except beside narrow peaks and in dips. Those at the Fermi level are averaged over about 0.1 eV, so beside a steep edge they take in its tail.", "The rest of the states lies in shells that aren't named, such as most elements' outer s, or in no orbital, as between the atoms. Most metals' empty p shells aren't projected on, so their neighbours' counts and shares take in part of that weight.", "These states are calculated without spin–orbit coupling, which would split Hf 5d."], "structure": {"cell": {"a": 3.19, "c": 49.683}, "sites": [["Ga", "6c", 0, 0, 0.0967], ["Hf", "3a", 0, 0, 0], ["Hf", "6c", 0, 0, 0.1922], ["Hf", "6c", 0, 0, 0.2806], ["N", "3b", 0, 0, 0.5], ["N", "6c", 0, 0, 0.3591]], "relaxed_in": "r²SCAN", "starting_structure": "a calculated one, made by putting other elements into a structure from the Materials Project or the Crystallography Open Database and relaxing it with the learned potential PET-OMat"}, "values": {"filled_shells": {"Ga 4s": {"electrons_per_atom": 1.1, "centre_eV": -6.44, "lower_mark_eV": -9.0, "upper_mark_eV": -3.5}, "Ga 4p": {"electrons_per_atom": 2.2, "centre_eV": -2.82, "lower_mark_eV": -7.1, "upper_mark_eV": -1.1}, "Hf 5d": {"electrons_per_atom": 2.7, "centre_eV": -3.35, "lower_mark_eV": -6.9, "upper_mark_eV": -0.5}, "N 2p": {"electrons_per_atom": 4.1, "centre_eV": -5.78, "lower_mark_eV": -7.3, "upper_mark_eV": -4.1}}, "states_at_the_fermi_level_per_eV_per_atom": 0.3, "mean_states_per_eV_per_atom_in_ranges_from_the_fermi_level": {"−1.5 to 0 eV": 0.34, "−0.3 to 0 eV": 0.28, "0 to 0.3 eV": 0.29, "0 to 1.5 eV": 0.35}, "shares_at_the_fermi_level_percent": {"Hf 5d": 79, "Ga 4p": 10, "N 2p": 7, "Ga 4s": 1, "the rest": 4}, "states_at_the_fermi_level_per_eV_per_atom_of_its_element": {"Ga 4s": 0.013, "Ga 4p": 0.14, "Hf 5d": 0.47, "N 2p": 0.065}}, "ground_state": {"method": "r²SCAN", "program": "our DFT code", "energy_above_hull_meV_per_atom": 49, "magnetic_order": "none"}, "notes_on_the_results": {"notes": ["Within 1.5 eV of the Fermi level the density of states, per eV and atom and averaged over about 0.1 eV, is highest (0.51) at +1.40 eV. Within 1.5 eV of the Fermi level it is lowest (0.23) at +0.45 eV."]}, "run_times": {"this_property": ["Our DFT code, r²SCAN single point with density of states (10 atoms, 13×13×13 k-mesh, 24×24×24 k-mesh for the density of states): 1.7 min on 16 vCPUs (AMD EPYC)."]}}